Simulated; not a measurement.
{"series": "O K edges: oxygen vacancies in amorphous InGaZnO₄ of low density (5.24 g/cm³)", "what_changes": "the site", "about": "These values are gathered from the members' own records, and the series may have further members that aren't given here. A pair of members is compared in the methods that have both. The methods disagree on it if two put it in opposite orders, each by more than any stated margin, and it's otherwise too close to tell if one is within that margin. Signs are counted likewise. A percentage is null where the mean size is within the margin. Agreement between methods doesn't show that they're right.", "quantities": [{"quantity": "the edge of the most changed O within 4 Å at charge 0, in eV", "methods_and_checks": ["Plane-wave PAW DFT in VASP 6.6.1, with the potentials In_d, Ga_d_GW, Zn, O and H, at 450 eV, in a periodic amorphous cell of about 72 metal atoms, made self-consistent at the one k-point (¼, ¼, ¼). Each run begins with a rough one in PBEsol, which in a charged cell gives a BRMIX warning, as it starts from neutral atoms. Every run is a single point at a structure that r²SCAN relaxed in our DFT code, in a cell that a learned potential had quenched. A defect's structure is a minimum from a search about one site. It needn't be the lowest there, nor its charge the stable one. The cell has one defect for about 100 O, and a uniform background cancels any charge. Its O are matched to the perfect film's by the least movement, which also names any vacant site, and a distance from the defect is from the nearest of that site and its H. The O K edge is the absorption of X-rays by one O's 1s electron, in the dipole approximation, as the mean of three polarisations. The cell is made self-consistent, without spin, with a whole 1s electron or half of one taken from that O and from the cell, in the meta-GGA r²SCAN or LAK. With that density held, the empty levels are found at four special k-points. A line's energy is its level, plus the cost in total energy of the whole hole in the same functional, plus one constant for each method, which puts crystalline ZnO's highest peak at 537.6 eV, the median of seven published spectra, which span 1.1 eV. Lines are Gaussians, 1 eV wide at half height, and there are no vibrations or excitations of a second electron. Everything is for 528 to 548 eV. The edge is where the cross-section first reaches 0.25 Mb, the mean energy is weighted by it, and a peak is a maximum that stands out by 3% of the highest. An initial-state shift is the depth of r²SCAN's 1s level with no hole, less the mean in the perfect cell. For that, the levels of the half of the atoms that lie furthest from the defect are aligned with the perfect cell's. The O is the hydroxyl's, or at a vacancy the one within 4 Å whose level the vacancy changes most, up or down. It's compared with the O at the same site of the perfect film. A film's spectrum would be the mean over all its O. In, Ga and Zn count as bonded to O within 2.65, 2.35 and 2.5 Å, and to H within 2.45, 2.2 and 2.25, and H to O within 1.3. At three sites in r²SCAN with a whole hole, a 3×3×3 mesh in place of the four k-points changed the cross-section by 1% on average, and moved the edge and peaks by at most 0.1 eV, though a faint peak can come or go. No larger cell was tried, and no second code has repeated a spectrum. Six measured peaks of crystalline β-Ga₂O₃, In₂O₃ and Mg(OH)₂ were compared with our nearest ones. On the scale that we had fixed beforehand, from the highest peaks of ZnO and MgO, r²SCAN's with a whole hole were 1.0 eV off on average, or 30% of the peaks' spacing, which misses our bar of 15%. That matched different peaks of MgO, so after seeing the spectra we set the scale here on ZnO alone. On it the miss is 0.5 eV (15%) with a whole hole in either functional, which is no fresh test. Half a hole does as well on the oxides, but gives no separate first peak in the hydroxide. The heights weren't checked, and we found no measured spectrum of a film like these or of a defect."], "members": [{"member": "cell 1, site 110, O 138 (InGaZn)", "r²SCAN, whole hole": 531.95, "r²SCAN, half a hole": 531.97}, {"member": "cell 1, site 125, O 136 (InGa2)", "r²SCAN, whole hole": 531.78, "r²SCAN, half a hole": 531.7, "LAK, whole hole": 531.71}, {"r²SCAN, whole hole": 531.97, "r²SCAN, half a hole": 531.89}, {"member": "cell 1, site 167, O 122 (InGaZn)", "r²SCAN, whole hole": 532.17, "r²SCAN, half a hole": 532.08, "LAK, whole hole": 532.11}, {"member": "cell 2, site 101, O 133 (InGaZn)", "r²SCAN, whole hole": 530.79, "r²SCAN, half a hole": 530.72, "LAK, whole hole": 530.64}, {"member": "cell 2, site 117, O 74 (Ga2Zn2)", "r²SCAN, whole hole": 532.4, "r²SCAN, half a hole": 532.23}, {"member": "cell 2, site 87, O 102 (In2Zn2)", "r²SCAN, half a hole": 531.39, "LAK, whole hole": 531.66}, {"member": "cell 2, site 98, O 118 (Ga2Zn)", "r²SCAN, whole hole": 532.17, "r²SCAN, half a hole": 532.08, "LAK, whole hole": 532.03}, {"member": "cell 3, site 140, O 133 (Ga3)", "r²SCAN, whole hole": 532.04, "r²SCAN, half a hole": 532.2, "LAK, whole hole": 531.92}, {"member": "cell 3, site 144, O 147 (InGa2)", "note": "Its form lies over another that a wider search found at its site.", "r²SCAN, whole hole": 531.58, "r²SCAN, half a hole": 530.82, "LAK, whole hole": 531.3}, {"member": "cell 3, site 144, from a later search, O 147 (InGa2)", "note": "Its form leaves a lasting rearrangement of the film.", "r²SCAN, whole hole": 532.17, "r²SCAN, half a hole": 531.95, "LAK, whole hole": 531.92}, {"member": "cell 3, site 156, O 76 (InGa2)", "r²SCAN, whole hole": 532.31, "r²SCAN, half a hole": 532.53, "LAK, whole hole": 532.21}, {"member": "cell 3, site 79, O 80 (InZn3)", "r²SCAN, whole hole": 531.9, "r²SCAN, half a hole": 531.74}, {"member": "cell 4, site 124, O 78 (In2Ga)", "r²SCAN, whole hole": 531.23, "r²SCAN, half a hole": 530.92, "LAK, whole hole": 531.16}, {"r²SCAN, whole hole": 532.39, "r²SCAN, half a hole": 532.33}, {"member": "cell 4, site 93, O 124 (GaZn2)", "r²SCAN, whole hole": 531.47, "LAK, whole hole": 531.23}, {"member": "cell 4, site 95, O 104 (InZn2)", "r²SCAN, whole hole": 530.51, "r²SCAN, half a hole": 530.64, "LAK, whole hole": 530.4}, {"r²SCAN, whole hole": 532.34, "r²SCAN, half a hole": 532.29, "LAK, whole hole": 532.05}, {"member": "cell 5, site 151, O 137 (In2Ga2)", "note": "Its form leaves a lasting rearrangement of the film.", "r²SCAN, whole hole": 532.16, "r²SCAN, half a hole": 532.03, "LAK, whole hole": 532.1}, {"member": "cell 5, site 92, O 112 (In2Ga)", "r²SCAN, whole hole": 531.17, "r²SCAN, half a hole": 531.03, "LAK, whole hole": 531.06}, {"note": "Its form relaxes to another structure in HSE06."}, {"member": "cell 6, site 143, O 93 (GaZn2)", "r²SCAN, whole hole": 532.34, "r²SCAN, half a hole": 532.34, "LAK, whole hole": 532.08}, {"r²SCAN, whole hole": 531.87, "r²SCAN, half a hole": 531.63, "LAK, whole hole": 531.78}, {"member": "cell 6, site 162, O 89 (GaZn2)", "r²SCAN, whole hole": 532.57, "r²SCAN, half a hole": 532.61, "LAK, whole hole": 532.35}, {"member": "cell 6, site 94, O 88 (InGa2Zn)"}, {"member": "cell 7, site 102, O 107 (InGaZn)", "r²SCAN, whole hole": 531.4, "r²SCAN, half a hole": 531.33, "LAK, whole hole": 531.27}, {"member": "cell 7, site 142, O 106 (InGaZn)", "r²SCAN, whole hole": 531.71, "r²SCAN, half a hole": 531.63, "LAK, whole hole": 531.71}, {"member": "cell 7, site 77, O 119 (GaZn3)", "r²SCAN, whole hole": 532.3, "r²SCAN, half a hole": 532.21, "LAK, whole hole": 532.18}, {"member": "cell 8, site 117, O 141 (InZn3)", "r²SCAN, half a hole": 531.45, "LAK, whole hole": 531.56}, {"member": "cell 8, site 141, O 95 (In2Zn)", "r²SCAN, whole hole": 531.45, "r²SCAN, half a hole": 531.28, "LAK, whole hole": 531.37}, {"member": "cell 8, site 75, O 138 (InGaZn)", "r²SCAN, whole hole": 531.28, "r²SCAN, half a hole": 531.25, "LAK, whole hole": 531.22}, {"member": "cell 8, site 78, O 83 (InGaZn)", "note": "Its form leaves a lasting rearrangement of the film."}]}, {"quantity": "the mean energy of the most changed O within 4 Å at charge 0, in eV", "methods_and_checks": ["Plane-wave PAW DFT in VASP 6.6.1, with the potentials In_d, Ga_d_GW, Zn, O and H, at 450 eV, in a periodic amorphous cell of about 72 metal atoms, made self-consistent at the one k-point (¼, ¼, ¼). Each run begins with a rough one in PBEsol, which in a charged cell gives a BRMIX warning, as it starts from neutral atoms. Every run is a single point at a structure that r²SCAN relaxed in our DFT code, in a cell that a learned potential had quenched. A defect's structure is a minimum from a search about one site. It needn't be the lowest there, nor its charge the stable one. The cell has one defect for about 100 O, and a uniform background cancels any charge. Its O are matched to the perfect film's by the least movement, which also names any vacant site, and a distance from the defect is from the nearest of that site and its H. The O K edge is the absorption of X-rays by one O's 1s electron, in the dipole approximation, as the mean of three polarisations. The cell is made self-consistent, without spin, with a whole 1s electron or half of one taken from that O and from the cell, in the meta-GGA r²SCAN or LAK. With that density held, the empty levels are found at four special k-points. A line's energy is its level, plus the cost in total energy of the whole hole in the same functional, plus one constant for each method, which puts crystalline ZnO's highest peak at 537.6 eV, the median of seven published spectra, which span 1.1 eV. Lines are Gaussians, 1 eV wide at half height, and there are no vibrations or excitations of a second electron. Everything is for 528 to 548 eV. The edge is where the cross-section first reaches 0.25 Mb, the mean energy is weighted by it, and a peak is a maximum that stands out by 3% of the highest. An initial-state shift is the depth of r²SCAN's 1s level with no hole, less the mean in the perfect cell. For that, the levels of the half of the atoms that lie furthest from the defect are aligned with the perfect cell's. The O is the hydroxyl's, or at a vacancy the one within 4 Å whose level the vacancy changes most, up or down. It's compared with the O at the same site of the perfect film. A film's spectrum would be the mean over all its O. In, Ga and Zn count as bonded to O within 2.65, 2.35 and 2.5 Å, and to H within 2.45, 2.2 and 2.25, and H to O within 1.3. At three sites in r²SCAN with a whole hole, a 3×3×3 mesh in place of the four k-points changed the cross-section by 1% on average, and moved the edge and peaks by at most 0.1 eV, though a faint peak can come or go. No larger cell was tried, and no second code has repeated a spectrum. Six measured peaks of crystalline β-Ga₂O₃, In₂O₃ and Mg(OH)₂ were compared with our nearest ones. On the scale that we had fixed beforehand, from the highest peaks of ZnO and MgO, r²SCAN's with a whole hole were 1.0 eV off on average, or 30% of the peaks' spacing, which misses our bar of 15%. That matched different peaks of MgO, so after seeing the spectra we set the scale here on ZnO alone. On it the miss is 0.5 eV (15%) with a whole hole in either functional, which is no fresh test. Half a hole does as well on the oxides, but gives no separate first peak in the hydroxide. The heights weren't checked, and we found no measured spectrum of a film like these or of a defect."], "members": [{"member": "cell 1, site 110, O 138 (InGaZn)", "r²SCAN, whole hole": 538.61, "r²SCAN, half a hole": 538.88, "LAK, whole hole": 538.53}, {"member": "cell 1, site 125, O 136 (InGa2)", "r²SCAN, whole hole": 538.11, "LAK, whole hole": 538.03}, {"r²SCAN, whole hole": 538.53, "r²SCAN, half a hole": 538.84, "LAK, whole hole": 538.44}, {"member": "cell 1, site 167, O 122 (InGaZn)", "r²SCAN, whole hole": 538.29, "r²SCAN, half a hole": 538.66, "LAK, whole hole": 538.23}, {"member": "cell 2, site 101, O 133 (InGaZn)", "r²SCAN, whole hole": 538.52, "r²SCAN, half a hole": 538.57}, {"member": "cell 2, site 117, O 74 (Ga2Zn2)", "r²SCAN, whole hole": 538.8, "r²SCAN, half a hole": 539.0, "LAK, whole hole": 538.76}, {"member": "cell 2, site 87, O 102 (In2Zn2)", "LAK, whole hole": 538.29}, {"member": "cell 2, site 98, O 118 (Ga2Zn)", "r²SCAN, whole hole": 538.75, "r²SCAN, half a hole": 539.08, "LAK, whole hole": 538.66}, {"member": "cell 3, site 140, O 133 (Ga3)", "r²SCAN, whole hole": 538.42, "r²SCAN, half a hole": 538.73, "LAK, whole hole": 538.38}, {"member": "cell 3, site 144, O 147 (InGa2)", "note": "Its form lies over another that a wider search found at its site.", "r²SCAN, half a hole": 539.07, "LAK, whole hole": 538.75}, {"member": "cell 3, site 144, from a later search, O 147 (InGa2)", "note": "Its form leaves a lasting rearrangement of the film.", "r²SCAN, half a hole": 539.15, "LAK, whole hole": 538.76}, {"member": "cell 3, site 156, O 76 (InGa2)", "r²SCAN, whole hole": 538.6, "r²SCAN, half a hole": 539.0, "LAK, whole hole": 538.57}, {"member": "cell 3, site 79, O 80 (InZn3)", "r²SCAN, whole hole": 538.32, "r²SCAN, half a hole": 538.54, "LAK, whole hole": 538.25}, {"member": "cell 4, site 124, O 78 (In2Ga)", "r²SCAN, whole hole": 538.14, "r²SCAN, half a hole": 538.26, "LAK, whole hole": 538.1}, {"r²SCAN, whole hole": 538.65, "r²SCAN, half a hole": 539.0, "LAK, whole hole": 538.58}, {"member": "cell 4, site 93, O 124 (GaZn2)", "r²SCAN, whole hole": 538.81, "r²SCAN, half a hole": 539.12, "LAK, whole hole": 538.7}, {"member": "cell 4, site 95, O 104 (InZn2)", "r²SCAN, half a hole": 538.6, "LAK, whole hole": 538.29}, {"r²SCAN, whole hole": 538.9, "r²SCAN, half a hole": 539.16, "LAK, whole hole": 538.84}, {"member": "cell 5, site 151, O 137 (In2Ga2)", "note": "Its form leaves a lasting rearrangement of the film.", "r²SCAN, whole hole": 538.72, "r²SCAN, half a hole": 539.06, "LAK, whole hole": 538.7}, {"member": "cell 5, site 92, O 112 (In2Ga)", "r²SCAN, whole hole": 538.18, "r²SCAN, half a hole": 538.32, "LAK, whole hole": 538.12}, {"note": "Its form relaxes to another structure in HSE06."}, {"member": "cell 6, site 143, O 93 (GaZn2)", "r²SCAN, half a hole": 539.13, "LAK, whole hole": 538.65}, {"r²SCAN, whole hole": 538.27, "r²SCAN, half a hole": 538.43, "LAK, whole hole": 538.25}, {"member": "cell 6, site 162, O 89 (GaZn2)", "r²SCAN, whole hole": 538.55, "r²SCAN, half a hole": 538.95, "LAK, whole hole": 538.44}, {"member": "cell 6, site 94, O 88 (InGa2Zn)"}, {"member": "cell 7, site 102, O 107 (InGaZn)", "r²SCAN, whole hole": 538.93, "LAK, whole hole": 538.87}, {"member": "cell 7, site 142, O 106 (InGaZn)", "r²SCAN, whole hole": 538.64, "LAK, whole hole": 538.6}, {"member": "cell 7, site 77, O 119 (GaZn3)", "r²SCAN, whole hole": 538.8, "r²SCAN, half a hole": 539.05, "LAK, whole hole": 538.72}, {"member": "cell 8, site 117, O 141 (InZn3)", "r²SCAN, half a hole": 538.86}, {"member": "cell 8, site 141, O 95 (In2Zn)", "r²SCAN, whole hole": 538.19, "r²SCAN, half a hole": 538.25, "LAK, whole hole": 538.1}, {"member": "cell 8, site 75, O 138 (InGaZn)", "r²SCAN, whole hole": 538.51, "r²SCAN, half a hole": 538.69, "LAK, whole hole": 538.42}, {"member": "cell 8, site 78, O 83 (InGaZn)", "note": "Its form leaves a lasting rearrangement of the film."}]}, {"quantity": "the change from the perfect film in the edge of the most changed O within 4 Å at charge 0, in eV", "methods_and_checks": ["Plane-wave PAW DFT in VASP 6.6.1, with the potentials In_d, Ga_d_GW, Zn, O and H, at 450 eV, in a periodic amorphous cell of about 72 metal atoms, made self-consistent at the one k-point (¼, ¼, ¼). Each run begins with a rough one in PBEsol, which in a charged cell gives a BRMIX warning, as it starts from neutral atoms. Every run is a single point at a structure that r²SCAN relaxed in our DFT code, in a cell that a learned potential had quenched. A defect's structure is a minimum from a search about one site. It needn't be the lowest there, nor its charge the stable one. The cell has one defect for about 100 O, and a uniform background cancels any charge. Its O are matched to the perfect film's by the least movement, which also names any vacant site, and a distance from the defect is from the nearest of that site and its H. The O K edge is the absorption of X-rays by one O's 1s electron, in the dipole approximation, as the mean of three polarisations. The cell is made self-consistent, without spin, with a whole 1s electron or half of one taken from that O and from the cell, in the meta-GGA r²SCAN or LAK. With that density held, the empty levels are found at four special k-points. A line's energy is its level, plus the cost in total energy of the whole hole in the same functional, plus one constant for each method, which puts crystalline ZnO's highest peak at 537.6 eV, the median of seven published spectra, which span 1.1 eV. Lines are Gaussians, 1 eV wide at half height, and there are no vibrations or excitations of a second electron. Everything is for 528 to 548 eV. The edge is where the cross-section first reaches 0.25 Mb, the mean energy is weighted by it, and a peak is a maximum that stands out by 3% of the highest. An initial-state shift is the depth of r²SCAN's 1s level with no hole, less the mean in the perfect cell. For that, the levels of the half of the atoms that lie furthest from the defect are aligned with the perfect cell's. The O is the hydroxyl's, or at a vacancy the one within 4 Å whose level the vacancy changes most, up or down. It's compared with the O at the same site of the perfect film. A film's spectrum would be the mean over all its O. In, Ga and Zn count as bonded to O within 2.65, 2.35 and 2.5 Å, and to H within 2.45, 2.2 and 2.25, and H to O within 1.3. At three sites in r²SCAN with a whole hole, a 3×3×3 mesh in place of the four k-points changed the cross-section by 1% on average, and moved the edge and peaks by at most 0.1 eV, though a faint peak can come or go. No larger cell was tried, and no second code has repeated a spectrum. Six measured peaks of crystalline β-Ga₂O₃, In₂O₃ and Mg(OH)₂ were compared with our nearest ones. On the scale that we had fixed beforehand, from the highest peaks of ZnO and MgO, r²SCAN's with a whole hole were 1.0 eV off on average, or 30% of the peaks' spacing, which misses our bar of 15%. That matched different peaks of MgO, so after seeing the spectra we set the scale here on ZnO alone. On it the miss is 0.5 eV (15%) with a whole hole in either functional, which is no fresh test. Half a hole does as well on the oxides, but gives no separate first peak in the hydroxide. The heights weren't checked, and we found no measured spectrum of a film like these or of a defect."], "members": [{"member": "cell 1, site 110, O 138 (InGaZn)", "r²SCAN, half a hole": -0.51, "LAK, whole hole": -0.4}, {"member": "cell 1, site 125, O 136 (InGa2)", "r²SCAN, whole hole": -0.71, "r²SCAN, half a hole": -0.82, "LAK, whole hole": -0.71}, {"LAK, whole hole": -0.11}, {"member": "cell 1, site 167, O 122 (InGaZn)", "r²SCAN, whole hole": -0.31, "r²SCAN, half a hole": -0.39}, {"member": "cell 2, site 101, O 133 (InGaZn)", "r²SCAN, half a hole": 0.08}, {"member": "cell 2, site 117, O 74 (Ga2Zn2)"}, {"member": "cell 2, site 87, O 102 (In2Zn2)", "LAK, whole hole": -0.19}, {"member": "cell 2, site 98, O 118 (Ga2Zn)", "r²SCAN, half a hole": -0.22, "LAK, whole hole": -0.17}, {"member": "cell 3, site 140, O 133 (Ga3)", "r²SCAN, half a hole": -0.06, "LAK, whole hole": -0.22}, {"member": "cell 3, site 144, O 147 (InGa2)", "note": "Its form lies over another that a wider search found at its site.", "r²SCAN, whole hole": 0.27, "r²SCAN, half a hole": -0.48, "LAK, whole hole": 0.03}, {"member": "cell 3, site 144, from a later search, O 147 (InGa2)", "note": "Its form leaves a lasting rearrangement of the film.", "r²SCAN, whole hole": 0.86, "r²SCAN, half a hole": 0.65, "LAK, whole hole": 0.64}, {"member": "cell 3, site 156, O 76 (InGa2)", "r²SCAN, whole hole": -0.31, "r²SCAN, half a hole": -0.36, "LAK, whole hole": -0.26}, {"member": "cell 3, site 79, O 80 (InZn3)", "r²SCAN, half a hole": 0.07, "LAK, whole hole": 0.19}, {"member": "cell 4, site 124, O 78 (In2Ga)", "r²SCAN, whole hole": -0.61, "r²SCAN, half a hole": -0.86}, {"r²SCAN, whole hole": -0.07, "r²SCAN, half a hole": -0.09, "LAK, whole hole": -0.1}, {"member": "cell 4, site 93, O 124 (GaZn2)", "r²SCAN, whole hole": -0.7, "r²SCAN, half a hole": -0.86, "LAK, whole hole": -0.74}, {"member": "cell 4, site 95, O 104 (InZn2)", "r²SCAN, half a hole": -0.53, "LAK, whole hole": -0.65}, {"LAK, whole hole": -0.4}, {"member": "cell 5, site 151, O 137 (In2Ga2)", "note": "Its form leaves a lasting rearrangement of the film."}, {"member": "cell 5, site 92, O 112 (In2Ga)", "r²SCAN, half a hole": -0.66, "LAK, whole hole": -0.58}, {"note": "Its form relaxes to another structure in HSE06."}, {"member": "cell 6, site 143, O 93 (GaZn2)", "r²SCAN, whole hole": 0.19, "r²SCAN, half a hole": 0.04, "LAK, whole hole": 0.19}, {"r²SCAN, whole hole": -0.22, "r²SCAN, half a hole": -0.28}, {"member": "cell 6, site 162, O 89 (GaZn2)", "r²SCAN, whole hole": 0.49, "r²SCAN, half a hole": 0.33}, {"member": "cell 6, site 94, O 88 (InGa2Zn)", "r²SCAN, whole hole": -0.3}, {"member": "cell 7, site 102, O 107 (InGaZn)", "r²SCAN, whole hole": -0.5, "r²SCAN, half a hole": -0.64, "LAK, whole hole": -0.46}, {"member": "cell 7, site 142, O 106 (InGaZn)", "r²SCAN, half a hole": -0.4}, {"r²SCAN, whole hole": -0.7}, {"member": "cell 7, site 77, O 119 (GaZn3)", "r²SCAN, half a hole": -0.6}, {"member": "cell 8, site 117, O 141 (InZn3)", "r²SCAN, whole hole": -0.07, "LAK, whole hole": -0.07}, {"member": "cell 8, site 141, O 95 (In2Zn)", "r²SCAN, whole hole": 0.06, "r²SCAN, half a hole": -0.07, "LAK, whole hole": 0.06}, {"member": "cell 8, site 75, O 138 (InGaZn)"}, {"member": "cell 8, site 78, O 83 (InGaZn)", "note": "Its form leaves a lasting rearrangement of the film."}]}, {"quantity": "the change from the perfect film in the mean energy of the most changed O within 4 Å at charge 0, in eV", "methods_and_checks": ["Plane-wave PAW DFT in VASP 6.6.1, with the potentials In_d, Ga_d_GW, Zn, O and H, at 450 eV, in a periodic amorphous cell of about 72 metal atoms, made self-consistent at the one k-point (¼, ¼, ¼). Each run begins with a rough one in PBEsol, which in a charged cell gives a BRMIX warning, as it starts from neutral atoms. Every run is a single point at a structure that r²SCAN relaxed in our DFT code, in a cell that a learned potential had quenched. A defect's structure is a minimum from a search about one site. It needn't be the lowest there, nor its charge the stable one. The cell has one defect for about 100 O, and a uniform background cancels any charge. Its O are matched to the perfect film's by the least movement, which also names any vacant site, and a distance from the defect is from the nearest of that site and its H. The O K edge is the absorption of X-rays by one O's 1s electron, in the dipole approximation, as the mean of three polarisations. The cell is made self-consistent, without spin, with a whole 1s electron or half of one taken from that O and from the cell, in the meta-GGA r²SCAN or LAK. With that density held, the empty levels are found at four special k-points. A line's energy is its level, plus the cost in total energy of the whole hole in the same functional, plus one constant for each method, which puts crystalline ZnO's highest peak at 537.6 eV, the median of seven published spectra, which span 1.1 eV. Lines are Gaussians, 1 eV wide at half height, and there are no vibrations or excitations of a second electron. Everything is for 528 to 548 eV. The edge is where the cross-section first reaches 0.25 Mb, the mean energy is weighted by it, and a peak is a maximum that stands out by 3% of the highest. An initial-state shift is the depth of r²SCAN's 1s level with no hole, less the mean in the perfect cell. For that, the levels of the half of the atoms that lie furthest from the defect are aligned with the perfect cell's. The O is the hydroxyl's, or at a vacancy the one within 4 Å whose level the vacancy changes most, up or down. It's compared with the O at the same site of the perfect film. A film's spectrum would be the mean over all its O. In, Ga and Zn count as bonded to O within 2.65, 2.35 and 2.5 Å, and to H within 2.45, 2.2 and 2.25, and H to O within 1.3. At three sites in r²SCAN with a whole hole, a 3×3×3 mesh in place of the four k-points changed the cross-section by 1% on average, and moved the edge and peaks by at most 0.1 eV, though a faint peak can come or go. No larger cell was tried, and no second code has repeated a spectrum. Six measured peaks of crystalline β-Ga₂O₃, In₂O₃ and Mg(OH)₂ were compared with our nearest ones. On the scale that we had fixed beforehand, from the highest peaks of ZnO and MgO, r²SCAN's with a whole hole were 1.0 eV off on average, or 30% of the peaks' spacing, which misses our bar of 15%. That matched different peaks of MgO, so after seeing the spectra we set the scale here on ZnO alone. On it the miss is 0.5 eV (15%) with a whole hole in either functional, which is no fresh test. Half a hole does as well on the oxides, but gives no separate first peak in the hydroxide. The heights weren't checked, and we found no measured spectrum of a film like these or of a defect."], "members": [{"member": "cell 1, site 110, O 138 (InGaZn)", "r²SCAN, whole hole": 0.0, "LAK, whole hole": 0.0}, {"member": "cell 1, site 125, O 136 (InGa2)", "r²SCAN, whole hole": -0.09, "r²SCAN, half a hole": -0.2, "LAK, whole hole": -0.1}, {"r²SCAN, whole hole": 0.1, "r²SCAN, half a hole": -0.04, "LAK, whole hole": 0.1}, {"member": "cell 1, site 167, O 122 (InGaZn)", "r²SCAN, half a hole": 0.18}, {"member": "cell 2, site 101, O 133 (InGaZn)", "r²SCAN, whole hole": -0.18, "LAK, whole hole": -0.18}, {"member": "cell 2, site 117, O 74 (Ga2Zn2)", "r²SCAN, half a hole": -0.4, "LAK, whole hole": -0.26}, {"member": "cell 2, site 87, O 102 (In2Zn2)", "r²SCAN, whole hole": -0.1, "r²SCAN, half a hole": -0.26}, {"member": "cell 2, site 98, O 118 (Ga2Zn)", "r²SCAN, whole hole": 0.23, "LAK, whole hole": 0.19}, {"member": "cell 3, site 140, O 133 (Ga3)", "r²SCAN, whole hole": -0.19, "LAK, whole hole": -0.21}, {"member": "cell 3, site 144, O 147 (InGa2)", "note": "Its form lies over another that a wider search found at its site.", "r²SCAN, whole hole": 0.5, "r²SCAN, half a hole": 0.53, "LAK, whole hole": 0.5}, {"member": "cell 3, site 144, from a later search, O 147 (InGa2)", "note": "Its form leaves a lasting rearrangement of the film.", "r²SCAN, whole hole": 0.49, "r²SCAN, half a hole": 0.61, "LAK, whole hole": 0.52}, {"member": "cell 3, site 156, O 76 (InGa2)", "r²SCAN, whole hole": 0.04, "r²SCAN, half a hole": -0.02, "LAK, whole hole": 0.08}, {"member": "cell 3, site 79, O 80 (InZn3)", "r²SCAN, whole hole": -0.04, "r²SCAN, half a hole": -0.11, "LAK, whole hole": -0.03}, {"member": "cell 4, site 124, O 78 (In2Ga)", "r²SCAN, whole hole": -0.27, "r²SCAN, half a hole": -0.39, "LAK, whole hole": -0.27}, {"r²SCAN, half a hole": 0.03}, {"member": "cell 4, site 93, O 124 (GaZn2)", "r²SCAN, half a hole": 0.07}, {"member": "cell 4, site 95, O 104 (InZn2)", "r²SCAN, whole hole": 0.21, "r²SCAN, half a hole": 0.19, "LAK, whole hole": 0.18}, {"r²SCAN, half a hole": -0.27, "LAK, whole hole": -0.11}, {"member": "cell 5, site 151, O 137 (In2Ga2)", "note": "Its form leaves a lasting rearrangement of the film.", "r²SCAN, half a hole": 0.32, "LAK, whole hole": 0.33}, {"member": "cell 5, site 92, O 112 (In2Ga)", "r²SCAN, whole hole": -0.08, "r²SCAN, half a hole": -0.17, "LAK, whole hole": -0.08}, {"note": "Its form relaxes to another structure in HSE06.", "r²SCAN, whole hole": -0.01, "LAK, whole hole": -0.01}, {"member": "cell 6, site 143, O 93 (GaZn2)", "r²SCAN, whole hole": 0.05, "r²SCAN, half a hole": -0.03, "LAK, whole hole": 0.02}, {"r²SCAN, whole hole": -0.07, "r²SCAN, half a hole": -0.19, "LAK, whole hole": -0.08}, {"member": "cell 6, site 162, O 89 (GaZn2)", "r²SCAN, whole hole": 0.07, "r²SCAN, half a hole": 0.06, "LAK, whole hole": 0.07}, {"member": "cell 6, site 94, O 88 (InGa2Zn)"}, {"member": "cell 7, site 102, O 107 (InGaZn)", "r²SCAN, half a hole": 0.08, "LAK, whole hole": 0.19}, {"member": "cell 7, site 142, O 106 (InGaZn)", "r²SCAN, whole hole": -0.01, "r²SCAN, half a hole": -0.08, "LAK, whole hole": -0.02}, {"r²SCAN, whole hole": -0.02, "r²SCAN, half a hole": -0.1, "LAK, whole hole": -0.05}, {"member": "cell 7, site 77, O 119 (GaZn3)", "r²SCAN, whole hole": 0.09, "r²SCAN, half a hole": -0.07, "LAK, whole hole": 0.08}, {"member": "cell 8, site 117, O 141 (InZn3)", "r²SCAN, whole hole": 0.32, "r²SCAN, half a hole": 0.28, "LAK, whole hole": 0.36}, {"member": "cell 8, site 141, O 95 (In2Zn)", "r²SCAN, whole hole": -0.09, "r²SCAN, half a hole": -0.17, "LAK, whole hole": -0.09}, {"member": "cell 8, site 75, O 138 (InGaZn)", "r²SCAN, whole hole": -0.08, "r²SCAN, half a hole": -0.23, "LAK, whole hole": -0.08}, {"member": "cell 8, site 78, O 83 (InGaZn)", "note": "Its form leaves a lasting rearrangement of the film.", "r²SCAN, half a hole": 0.09}]}, {"quantity": "the edge of the most changed O within 4 Å at charge +2, in eV", "methods_and_checks": ["Plane-wave PAW DFT in VASP 6.6.1, with the potentials In_d, Ga_d_GW, Zn, O and H, at 450 eV, in a periodic amorphous cell of about 72 metal atoms, made self-consistent at the one k-point (¼, ¼, ¼). Each run begins with a rough one in PBEsol, which in a charged cell gives a BRMIX warning, as it starts from neutral atoms. Every run is a single point at a structure that r²SCAN relaxed in our DFT code, in a cell that a learned potential had quenched. A defect's structure is a minimum from a search about one site. It needn't be the lowest there, nor its charge the stable one. The cell has one defect for about 100 O, and a uniform background cancels any charge. Its O are matched to the perfect film's by the least movement, which also names any vacant site, and a distance from the defect is from the nearest of that site and its H. The O K edge is the absorption of X-rays by one O's 1s electron, in the dipole approximation, as the mean of three polarisations. The cell is made self-consistent, without spin, with a whole 1s electron or half of one taken from that O and from the cell, in the meta-GGA r²SCAN or LAK. With that density held, the empty levels are found at four special k-points. A line's energy is its level, plus the cost in total energy of the whole hole in the same functional, plus one constant for each method, which puts crystalline ZnO's highest peak at 537.6 eV, the median of seven published spectra, which span 1.1 eV. Lines are Gaussians, 1 eV wide at half height, and there are no vibrations or excitations of a second electron. Everything is for 528 to 548 eV. The edge is where the cross-section first reaches 0.25 Mb, the mean energy is weighted by it, and a peak is a maximum that stands out by 3% of the highest. An initial-state shift is the depth of r²SCAN's 1s level with no hole, less the mean in the perfect cell. For that, the levels of the half of the atoms that lie furthest from the defect are aligned with the perfect cell's. The O is the hydroxyl's, or at a vacancy the one within 4 Å whose level the vacancy changes most, up or down. It's compared with the O at the same site of the perfect film. A film's spectrum would be the mean over all its O. The initial-state shifts aren't corrected for the charged defect's periodic images or background. In, Ga and Zn count as bonded to O within 2.65, 2.35 and 2.5 Å, and to H within 2.45, 2.2 and 2.25, and H to O within 1.3. At three sites in r²SCAN with a whole hole, a 3×3×3 mesh in place of the four k-points changed the cross-section by 1% on average, and moved the edge and peaks by at most 0.1 eV, though a faint peak can come or go. No larger cell was tried, and no second code has repeated a spectrum. Six measured peaks of crystalline β-Ga₂O₃, In₂O₃ and Mg(OH)₂ were compared with our nearest ones. On the scale that we had fixed beforehand, from the highest peaks of ZnO and MgO, r²SCAN's with a whole hole were 1.0 eV off on average, or 30% of the peaks' spacing, which misses our bar of 15%. That matched different peaks of MgO, so after seeing the spectra we set the scale here on ZnO alone. On it the miss is 0.5 eV (15%) with a whole hole in either functional, which is no fresh test. Half a hole does as well on the oxides, but gives no separate first peak in the hydroxide. The heights weren't checked, and we found no measured spectrum of a film like these or of a defect."], "members": [{"member": "cell 1, site 110, O 142 (InGaZn)", "note": "Its form leaves a lasting rearrangement of the film.", "r²SCAN, whole hole": 531.98, "r²SCAN, half a hole": 532.05, "LAK, whole hole": 531.78}, {"member": "cell 1, site 125, O 156 (In2GaZn)", "note": "Its form leaves a lasting rearrangement of the film.", "r²SCAN, whole hole": 531.47, "r²SCAN, half a hole": 531.28, "LAK, whole hole": 531.22}, {"note": "Its form lies over another that a wider search found at its site.", "r²SCAN, whole hole": 532.32, "r²SCAN, half a hole": 532.41, "LAK, whole hole": 532.11}, {"note": "Its form leaves a lasting rearrangement of the film.", "r²SCAN, whole hole": 532.25, "r²SCAN, half a hole": 532.31, "LAK, whole hole": 532.13}, {"r²SCAN, whole hole": 532.21, "r²SCAN, half a hole": 532.06, "LAK, whole hole": 532.06}, {"member": "cell 2, site 101, O 133 (InGaZn)", "note": "Its form leaves a lasting rearrangement of the film. Its form lies over another that a wider search found at its site.", "r²SCAN, whole hole": 530.68, "r²SCAN, half a hole": 530.61, "LAK, whole hole": 530.52}, {"r²SCAN, whole hole": 532.07, "r²SCAN, half a hole": 531.97, "LAK, whole hole": 531.95}, {"member": "cell 2, site 117, O 74 (Ga2Zn2)", "note": "Its form leaves a lasting rearrangement of the film.", "r²SCAN, whole hole": 532.52, "r²SCAN, half a hole": 532.5, "LAK, whole hole": 532.32}, {"member": "cell 2, site 87, O 102 (In2Zn2)", "note": "Its form leaves a lasting rearrangement of the film.", "r²SCAN, whole hole": 531.84, "r²SCAN, half a hole": 531.68, "LAK, whole hole": 531.76}, {"member": "cell 2, site 98, O 160 (InGaZn2)", "note": "Its form leaves a lasting rearrangement of the film.", "r²SCAN, whole hole": 530.94, "r²SCAN, half a hole": 530.87, "LAK, whole hole": 530.65}, {"member": "cell 3, site 140, O 133 (Ga3)", "note": "Its form leaves a lasting rearrangement of the film.", "r²SCAN, whole hole": 532.39, "r²SCAN, half a hole": 532.56, "LAK, whole hole": 532.29}, {"member": "cell 3, site 144, O 119 (Ga2)", "r²SCAN, whole hole": 531.47, "r²SCAN, half a hole": 531.66}, {"member": "cell 3, site 156, O 103 (InGaZn)", "note": "Its form leaves a lasting rearrangement of the film.", "r²SCAN, whole hole": 530.7, "r²SCAN, half a hole": 530.76, "LAK, whole hole": 530.53}, {"member": "cell 3, site 79, O 90 (In2Zn2)", "note": "Its form leaves a lasting rearrangement of the film.", "r²SCAN, half a hole": 531.29, "LAK, whole hole": 531.44}, {"member": "cell 4, site 124, O 131 (In2Ga)", "LAK, whole hole": 531.65}, {"note": "Its form leaves a lasting rearrangement of the film."}, {"member": "cell 4, site 93, O 124 (GaZn2)", "note": "Its form leaves a lasting rearrangement of the film.", "r²SCAN, whole hole": 532.18, "r²SCAN, half a hole": 532.23, "LAK, whole hole": 531.93}, {"r²SCAN, whole hole": 531.61, "r²SCAN, half a hole": 531.44, "LAK, whole hole": 531.45}, {"note": "Its form leaves a lasting rearrangement of the film. Its form relaxes to another structure in HSE06."}, {"member": "cell 5, site 151, O 137 (In2Ga2)", "note": "Its form leaves a lasting rearrangement of the film.", "r²SCAN, half a hole": 532.03, "LAK, whole hole": 531.99}, {"r²SCAN, whole hole": 531.36, "r²SCAN, half a hole": 531.11, "LAK, whole hole": 531.25}, {"member": "cell 5, site 98, O 145 (In3Ga)", "r²SCAN, whole hole": 531.29, "r²SCAN, half a hole": 531.19, "LAK, whole hole": 531.15}, {"member": "cell 6, site 143, O 93 (GaZn2)", "note": "Its form leaves a lasting rearrangement of the film.", "r²SCAN, half a hole": 532.25, "LAK, whole hole": 531.85}, {"r²SCAN, whole hole": 531.31, "r²SCAN, half a hole": 531.67, "LAK, whole hole": 531.05}, {"member": "cell 6, site 162, O 150 (In2Ga)", "note": "Its form lies over another that a wider search found at its site.", "r²SCAN, whole hole": 530.83, "r²SCAN, half a hole": 530.85, "LAK, whole hole": 530.61}, {"member": "cell 6, site 94, O 121 (InGaZn)", "r²SCAN, whole hole": 532.49, "r²SCAN, half a hole": 532.53, "LAK, whole hole": 532.33}, {"member": "cell 7, site 102, O 83 (In2Zn2)", "note": "Its form leaves a lasting rearrangement of the film. Its form lies over another that a wider search found at its site.", "r²SCAN, whole hole": 531.37, "r²SCAN, half a hole": 531.12, "LAK, whole hole": 531.24}, {"member": "cell 7, site 102, from a later search, O 83 (In2Zn)", "note": "Its form leaves a lasting rearrangement of the film.", "r²SCAN, whole hole": 531.58, "r²SCAN, half a hole": 531.48, "LAK, whole hole": 531.45}, {"member": "cell 7, site 142, O 136 (GaZn3)", "note": "Its form leaves a lasting rearrangement of the film.", "r²SCAN, whole hole": 532.18, "r²SCAN, half a hole": 532.24, "LAK, whole hole": 531.94}, {"r²SCAN, whole hole": 531.97, "r²SCAN, half a hole": 531.8, "LAK, whole hole": 531.94}, {"member": "cell 7, site 77, O 119 (Zn3)", "note": "Its form leaves a lasting rearrangement of the film. Its form relaxes to another structure in HSE06.", "r²SCAN, whole hole": 531.59, "r²SCAN, half a hole": 531.66, "LAK, whole hole": 531.3}, {"member": "cell 8, site 117, O 123 (In2GaZn)", "r²SCAN, whole hole": 531.48, "r²SCAN, half a hole": 531.39, "LAK, whole hole": 531.39}, {"member": "cell 8, site 141, O 105 (Ga3)", "r²SCAN, whole hole": 532.38, "r²SCAN, half a hole": 532.43, "LAK, whole hole": 532.22}, {"member": "cell 8, site 75, O 108 (GaZn2)", "r²SCAN, whole hole": 530.27, "r²SCAN, half a hole": 530.55, "LAK, whole hole": 529.96}, {"member": "cell 8, site 78, O 116 (In2Zn)", "note": "Its form leaves a lasting rearrangement of the film.", "r²SCAN, whole hole": 530.71, "r²SCAN, half a hole": 530.7, "LAK, whole hole": 530.66}]}, {"quantity": "the mean energy of the most changed O within 4 Å at charge +2, in eV", "methods_and_checks": ["Plane-wave PAW DFT in VASP 6.6.1, with the potentials In_d, Ga_d_GW, Zn, O and H, at 450 eV, in a periodic amorphous cell of about 72 metal atoms, made self-consistent at the one k-point (¼, ¼, ¼). Each run begins with a rough one in PBEsol, which in a charged cell gives a BRMIX warning, as it starts from neutral atoms. Every run is a single point at a structure that r²SCAN relaxed in our DFT code, in a cell that a learned potential had quenched. A defect's structure is a minimum from a search about one site. It needn't be the lowest there, nor its charge the stable one. The cell has one defect for about 100 O, and a uniform background cancels any charge. Its O are matched to the perfect film's by the least movement, which also names any vacant site, and a distance from the defect is from the nearest of that site and its H. The O K edge is the absorption of X-rays by one O's 1s electron, in the dipole approximation, as the mean of three polarisations. The cell is made self-consistent, without spin, with a whole 1s electron or half of one taken from that O and from the cell, in the meta-GGA r²SCAN or LAK. With that density held, the empty levels are found at four special k-points. A line's energy is its level, plus the cost in total energy of the whole hole in the same functional, plus one constant for each method, which puts crystalline ZnO's highest peak at 537.6 eV, the median of seven published spectra, which span 1.1 eV. Lines are Gaussians, 1 eV wide at half height, and there are no vibrations or excitations of a second electron. Everything is for 528 to 548 eV. The edge is where the cross-section first reaches 0.25 Mb, the mean energy is weighted by it, and a peak is a maximum that stands out by 3% of the highest. An initial-state shift is the depth of r²SCAN's 1s level with no hole, less the mean in the perfect cell. For that, the levels of the half of the atoms that lie furthest from the defect are aligned with the perfect cell's. The O is the hydroxyl's, or at a vacancy the one within 4 Å whose level the vacancy changes most, up or down. It's compared with the O at the same site of the perfect film. A film's spectrum would be the mean over all its O. The initial-state shifts aren't corrected for the charged defect's periodic images or background. In, Ga and Zn count as bonded to O within 2.65, 2.35 and 2.5 Å, and to H within 2.45, 2.2 and 2.25, and H to O within 1.3. At three sites in r²SCAN with a whole hole, a 3×3×3 mesh in place of the four k-points changed the cross-section by 1% on average, and moved the edge and peaks by at most 0.1 eV, though a faint peak can come or go. No larger cell was tried, and no second code has repeated a spectrum. Six measured peaks of crystalline β-Ga₂O₃, In₂O₃ and Mg(OH)₂ were compared with our nearest ones. On the scale that we had fixed beforehand, from the highest peaks of ZnO and MgO, r²SCAN's with a whole hole were 1.0 eV off on average, or 30% of the peaks' spacing, which misses our bar of 15%. That matched different peaks of MgO, so after seeing the spectra we set the scale here on ZnO alone. On it the miss is 0.5 eV (15%) with a whole hole in either functional, which is no fresh test. Half a hole does as well on the oxides, but gives no separate first peak in the hydroxide. The heights weren't checked, and we found no measured spectrum of a film like these or of a defect."], "members": [{"member": "cell 1, site 110, O 142 (InGaZn)", "note": "Its form leaves a lasting rearrangement of the film.", "r²SCAN, whole hole": 538.55, "r²SCAN, half a hole": 538.87, "LAK, whole hole": 538.42}, {"member": "cell 1, site 125, O 156 (In2GaZn)", "note": "Its form leaves a lasting rearrangement of the film.", "r²SCAN, whole hole": 538.55}, {"note": "Its form lies over another that a wider search found at its site.", "r²SCAN, whole hole": 538.53, "r²SCAN, half a hole": 538.85, "LAK, whole hole": 538.44}, {"note": "Its form leaves a lasting rearrangement of the film.", "r²SCAN, half a hole": 539.11, "LAK, whole hole": 538.69}, {"r²SCAN, whole hole": 538.63, "r²SCAN, half a hole": 538.96}, {"member": "cell 2, site 101, O 133 (InGaZn)", "note": "Its form leaves a lasting rearrangement of the film. Its form lies over another that a wider search found at its site.", "r²SCAN, whole hole": 538.44, "r²SCAN, half a hole": 538.53, "LAK, whole hole": 538.37}, {"r²SCAN, whole hole": 538.64, "r²SCAN, half a hole": 538.87}, {"member": "cell 2, site 117, O 74 (Ga2Zn2)", "note": "Its form leaves a lasting rearrangement of the film.", "r²SCAN, whole hole": 538.94, "LAK, whole hole": 538.87}, {"member": "cell 2, site 87, O 102 (In2Zn2)", "note": "Its form leaves a lasting rearrangement of the film.", "r²SCAN, whole hole": 538.23, "r²SCAN, half a hole": 538.39, "LAK, whole hole": 538.17}, {"member": "cell 2, site 98, O 160 (InGaZn2)", "note": "Its form leaves a lasting rearrangement of the film.", "r²SCAN, whole hole": 538.38, "r²SCAN, half a hole": 538.6, "LAK, whole hole": 538.32}, {"member": "cell 3, site 140, O 133 (Ga3)", "note": "Its form leaves a lasting rearrangement of the film.", "LAK, whole hole": 538.31}, {"member": "cell 3, site 144, O 119 (Ga2)", "r²SCAN, half a hole": 538.81, "LAK, whole hole": 538.32}, {"member": "cell 3, site 156, O 103 (InGaZn)", "note": "Its form leaves a lasting rearrangement of the film.", "r²SCAN, whole hole": 538.18, "r²SCAN, half a hole": 538.27, "LAK, whole hole": 538.09}, {"member": "cell 3, site 79, O 90 (In2Zn2)", "note": "Its form leaves a lasting rearrangement of the film.", "r²SCAN, whole hole": 538.26, "r²SCAN, half a hole": 538.44, "LAK, whole hole": 538.21}, {"member": "cell 4, site 124, O 131 (In2Ga)", "r²SCAN, whole hole": 538.12, "r²SCAN, half a hole": 538.38, "LAK, whole hole": 538.04}, {"note": "Its form leaves a lasting rearrangement of the film."}, {"member": "cell 4, site 93, O 124 (GaZn2)", "note": "Its form leaves a lasting rearrangement of the film.", "r²SCAN, whole hole": 538.7, "r²SCAN, half a hole": 539.08, "LAK, whole hole": 538.52}, {"r²SCAN, whole hole": 538.26, "r²SCAN, half a hole": 538.56, "LAK, whole hole": 538.18}, {"note": "Its form leaves a lasting rearrangement of the film. Its form relaxes to another structure in HSE06."}, {"member": "cell 5, site 151, O 137 (In2Ga2)", "note": "Its form leaves a lasting rearrangement of the film.", "r²SCAN, whole hole": 538.73, "r²SCAN, half a hole": 539.11, "LAK, whole hole": 538.7}, {"r²SCAN, whole hole": 538.63, "LAK, whole hole": 538.6}, {"member": "cell 5, site 98, O 145 (In3Ga)", "r²SCAN, half a hole": 538.53, "LAK, whole hole": 538.38}, {"member": "cell 6, site 143, O 93 (GaZn2)", "note": "Its form leaves a lasting rearrangement of the film.", "r²SCAN, whole hole": 538.83, "r²SCAN, half a hole": 539.23, "LAK, whole hole": 538.7}, {"r²SCAN, whole hole": 538.7, "r²SCAN, half a hole": 539.12, "LAK, whole hole": 538.6}, {"member": "cell 6, site 162, O 150 (In2Ga)", "note": "Its form lies over another that a wider search found at its site.", "r²SCAN, whole hole": 538.16, "r²SCAN, half a hole": 538.38, "LAK, whole hole": 538.1}, {"member": "cell 6, site 94, O 121 (InGaZn)", "r²SCAN, half a hole": 539.04, "LAK, whole hole": 538.6}, {"member": "cell 7, site 102, O 83 (In2Zn2)", "note": "Its form leaves a lasting rearrangement of the film. Its form lies over another that a wider search found at its site.", "r²SCAN, whole hole": 538.63, "r²SCAN, half a hole": 538.77, "LAK, whole hole": 538.53}, {"member": "cell 7, site 102, from a later search, O 83 (In2Zn)", "note": "Its form leaves a lasting rearrangement of the film.", "r²SCAN, whole hole": 538.3, "LAK, whole hole": 538.17}, {"member": "cell 7, site 142, O 136 (GaZn3)", "note": "Its form leaves a lasting rearrangement of the film.", "r²SCAN, whole hole": 538.93, "r²SCAN, half a hole": 539.3, "LAK, whole hole": 538.87}, {"r²SCAN, whole hole": 538.42}, {"member": "cell 7, site 77, O 119 (Zn3)", "note": "Its form leaves a lasting rearrangement of the film. Its form relaxes to another structure in HSE06.", "r²SCAN, whole hole": 538.72, "r²SCAN, half a hole": 538.96, "LAK, whole hole": 538.58}, {"member": "cell 8, site 117, O 123 (In2GaZn)", "r²SCAN, whole hole": 537.93, "r²SCAN, half a hole": 538.07, "LAK, whole hole": 537.89}, {"member": "cell 8, site 141, O 105 (Ga3)", "r²SCAN, whole hole": 539.06, "r²SCAN, half a hole": 539.52, "LAK, whole hole": 538.99}, {"member": "cell 8, site 75, O 108 (GaZn2)", "r²SCAN, whole hole": 538.38, "r²SCAN, half a hole": 538.7, "LAK, whole hole": 538.31}, {"member": "cell 8, site 78, O 116 (In2Zn)", "note": "Its form leaves a lasting rearrangement of the film.", "r²SCAN, whole hole": 537.78, "r²SCAN, half a hole": 537.77, "LAK, whole hole": 537.71}]}, {"quantity": "the change from the perfect film in the edge of the most changed O within 4 Å at charge +2, in eV", "methods_and_checks": ["Plane-wave PAW DFT in VASP 6.6.1, with the potentials In_d, Ga_d_GW, Zn, O and H, at 450 eV, in a periodic amorphous cell of about 72 metal atoms, made self-consistent at the one k-point (¼, ¼, ¼). Each run begins with a rough one in PBEsol, which in a charged cell gives a BRMIX warning, as it starts from neutral atoms. Every run is a single point at a structure that r²SCAN relaxed in our DFT code, in a cell that a learned potential had quenched. A defect's structure is a minimum from a search about one site. It needn't be the lowest there, nor its charge the stable one. The cell has one defect for about 100 O, and a uniform background cancels any charge. Its O are matched to the perfect film's by the least movement, which also names any vacant site, and a distance from the defect is from the nearest of that site and its H. The O K edge is the absorption of X-rays by one O's 1s electron, in the dipole approximation, as the mean of three polarisations. The cell is made self-consistent, without spin, with a whole 1s electron or half of one taken from that O and from the cell, in the meta-GGA r²SCAN or LAK. With that density held, the empty levels are found at four special k-points. A line's energy is its level, plus the cost in total energy of the whole hole in the same functional, plus one constant for each method, which puts crystalline ZnO's highest peak at 537.6 eV, the median of seven published spectra, which span 1.1 eV. Lines are Gaussians, 1 eV wide at half height, and there are no vibrations or excitations of a second electron. Everything is for 528 to 548 eV. The edge is where the cross-section first reaches 0.25 Mb, the mean energy is weighted by it, and a peak is a maximum that stands out by 3% of the highest. An initial-state shift is the depth of r²SCAN's 1s level with no hole, less the mean in the perfect cell. For that, the levels of the half of the atoms that lie furthest from the defect are aligned with the perfect cell's. The O is the hydroxyl's, or at a vacancy the one within 4 Å whose level the vacancy changes most, up or down. It's compared with the O at the same site of the perfect film. A film's spectrum would be the mean over all its O. The initial-state shifts aren't corrected for the charged defect's periodic images or background. In, Ga and Zn count as bonded to O within 2.65, 2.35 and 2.5 Å, and to H within 2.45, 2.2 and 2.25, and H to O within 1.3. At three sites in r²SCAN with a whole hole, a 3×3×3 mesh in place of the four k-points changed the cross-section by 1% on average, and moved the edge and peaks by at most 0.1 eV, though a faint peak can come or go. No larger cell was tried, and no second code has repeated a spectrum. Six measured peaks of crystalline β-Ga₂O₃, In₂O₃ and Mg(OH)₂ were compared with our nearest ones. On the scale that we had fixed beforehand, from the highest peaks of ZnO and MgO, r²SCAN's with a whole hole were 1.0 eV off on average, or 30% of the peaks' spacing, which misses our bar of 15%. That matched different peaks of MgO, so after seeing the spectra we set the scale here on ZnO alone. On it the miss is 0.5 eV (15%) with a whole hole in either functional, which is no fresh test. Half a hole does as well on the oxides, but gives no separate first peak in the hydroxide. The heights weren't checked, and we found no measured spectrum of a film like these or of a defect."], "members": [{"member": "cell 1, site 110, O 142 (InGaZn)", "note": "Its form leaves a lasting rearrangement of the film.", "r²SCAN, half a hole": 0.32}, {"member": "cell 1, site 125, O 156 (In2GaZn)", "note": "Its form leaves a lasting rearrangement of the film.", "r²SCAN, half a hole": -0.51}, {"note": "Its form lies over another that a wider search found at its site.", "r²SCAN, whole hole": 0.22, "r²SCAN, half a hole": 0.04}, {"note": "Its form leaves a lasting rearrangement of the film.", "r²SCAN, whole hole": -0.18, "LAK, whole hole": -0.24}, {"r²SCAN, whole hole": -0.2}, {"member": "cell 2, site 101, O 133 (InGaZn)", "note": "Its form leaves a lasting rearrangement of the film. Its form lies over another that a wider search found at its site.", "r²SCAN, whole hole": 0.02, "r²SCAN, half a hole": -0.02, "LAK, whole hole": 0.04}, {"r²SCAN, whole hole": 0.7, "r²SCAN, half a hole": 0.66, "LAK, whole hole": 0.71}, {"member": "cell 2, site 117, O 74 (Ga2Zn2)", "note": "Its form leaves a lasting rearrangement of the film.", "r²SCAN, whole hole": -0.03, "r²SCAN, half a hole": -0.1, "LAK, whole hole": -0.07}, {"member": "cell 2, site 87, O 102 (In2Zn2)", "note": "Its form leaves a lasting rearrangement of the film.", "r²SCAN, whole hole": -0.04, "LAK, whole hole": -0.09}, {"member": "cell 2, site 98, O 160 (InGaZn2)", "note": "Its form leaves a lasting rearrangement of the film.", "r²SCAN, whole hole": -1.36, "r²SCAN, half a hole": -1.22, "LAK, whole hole": -1.58}, {"member": "cell 3, site 140, O 133 (Ga3)", "note": "Its form leaves a lasting rearrangement of the film.", "r²SCAN, whole hole": 0.19, "r²SCAN, half a hole": 0.3}, {"member": "cell 3, site 144, O 119 (Ga2)", "r²SCAN, whole hole": -0.98, "r²SCAN, half a hole": -0.9, "LAK, whole hole": -0.94}, {"member": "cell 3, site 156, O 103 (InGaZn)", "note": "Its form leaves a lasting rearrangement of the film.", "r²SCAN, whole hole": -0.01, "r²SCAN, half a hole": -0.07, "LAK, whole hole": 0.04}, {"member": "cell 3, site 79, O 90 (In2Zn2)", "note": "Its form leaves a lasting rearrangement of the film.", "r²SCAN, whole hole": 0.31, "r²SCAN, half a hole": 0.31, "LAK, whole hole": 0.3}, {"member": "cell 4, site 124, O 131 (In2Ga)", "r²SCAN, whole hole": -0.2, "r²SCAN, half a hole": -0.28, "LAK, whole hole": -0.32}, {"note": "Its form leaves a lasting rearrangement of the film."}, {"member": "cell 4, site 93, O 124 (GaZn2)", "note": "Its form leaves a lasting rearrangement of the film.", "r²SCAN, whole hole": 0.01, "r²SCAN, half a hole": -0.02, "LAK, whole hole": -0.05}, {"r²SCAN, whole hole": -0.06, "LAK, whole hole": -0.09}, {"note": "Its form leaves a lasting rearrangement of the film. Its form relaxes to another structure in HSE06.", "r²SCAN, half a hole": -0.5}, {"member": "cell 5, site 151, O 137 (In2Ga2)", "note": "Its form leaves a lasting rearrangement of the film.", "r²SCAN, whole hole": -0.38}, {"r²SCAN, whole hole": -0.62, "r²SCAN, half a hole": -0.92, "LAK, whole hole": -0.68}, {"member": "cell 5, site 98, O 145 (In3Ga)", "r²SCAN, half a hole": -0.26}, {"member": "cell 6, site 143, O 93 (GaZn2)", "note": "Its form leaves a lasting rearrangement of the film.", "r²SCAN, whole hole": -0.01, "r²SCAN, half a hole": -0.06, "LAK, whole hole": -0.04}, {"r²SCAN, whole hole": -1.53, "r²SCAN, half a hole": -1.41, "LAK, whole hole": -1.59}, {"member": "cell 6, site 162, O 150 (In2Ga)", "note": "Its form lies over another that a wider search found at its site.", "r²SCAN, whole hole": -0.94, "r²SCAN, half a hole": -0.9, "LAK, whole hole": -1.09}, {"member": "cell 6, site 94, O 121 (InGaZn)", "r²SCAN, whole hole": 0.21, "r²SCAN, half a hole": 0.17}, {"member": "cell 7, site 102, O 83 (In2Zn2)", "note": "Its form leaves a lasting rearrangement of the film. Its form lies over another that a wider search found at its site.", "LAK, whole hole": 0.52}, {"member": "cell 7, site 102, from a later search, O 83 (In2Zn)", "note": "Its form leaves a lasting rearrangement of the film.", "r²SCAN, whole hole": 0.8, "r²SCAN, half a hole": 0.77, "LAK, whole hole": 0.74}, {"member": "cell 7, site 142, O 136 (GaZn3)", "note": "Its form leaves a lasting rearrangement of the film.", "r²SCAN, whole hole": -0.02, "r²SCAN, half a hole": -0.08, "LAK, whole hole": -0.11}, {"r²SCAN, half a hole": -0.73, "LAK, whole hole": -0.57}, {"member": "cell 7, site 77, O 119 (Zn3)", "note": "Its form leaves a lasting rearrangement of the film. Its form relaxes to another structure in HSE06.", "r²SCAN, whole hole": -1.15, "r²SCAN, half a hole": -1.15, "LAK, whole hole": -1.3}, {"member": "cell 8, site 117, O 123 (In2GaZn)", "r²SCAN, whole hole": 0.49, "r²SCAN, half a hole": 0.49}, {"member": "cell 8, site 141, O 105 (Ga3)", "r²SCAN, half a hole": -0.63, "LAK, whole hole": -0.46}, {"member": "cell 8, site 75, O 108 (GaZn2)", "r²SCAN, whole hole": -1.94, "r²SCAN, half a hole": -1.72, "LAK, whole hole": -2.09}, {"member": "cell 8, site 78, O 116 (In2Zn)", "note": "Its form leaves a lasting rearrangement of the film.", "r²SCAN, half a hole": -0.97, "LAK, whole hole": -0.86}]}, {"quantity": "the change from the perfect film in the mean energy of the most changed O within 4 Å at charge +2, in eV", "methods_and_checks": ["Plane-wave PAW DFT in VASP 6.6.1, with the potentials In_d, Ga_d_GW, Zn, O and H, at 450 eV, in a periodic amorphous cell of about 72 metal atoms, made self-consistent at the one k-point (¼, ¼, ¼). Each run begins with a rough one in PBEsol, which in a charged cell gives a BRMIX warning, as it starts from neutral atoms. Every run is a single point at a structure that r²SCAN relaxed in our DFT code, in a cell that a learned potential had quenched. A defect's structure is a minimum from a search about one site. It needn't be the lowest there, nor its charge the stable one. The cell has one defect for about 100 O, and a uniform background cancels any charge. Its O are matched to the perfect film's by the least movement, which also names any vacant site, and a distance from the defect is from the nearest of that site and its H. The O K edge is the absorption of X-rays by one O's 1s electron, in the dipole approximation, as the mean of three polarisations. The cell is made self-consistent, without spin, with a whole 1s electron or half of one taken from that O and from the cell, in the meta-GGA r²SCAN or LAK. With that density held, the empty levels are found at four special k-points. A line's energy is its level, plus the cost in total energy of the whole hole in the same functional, plus one constant for each method, which puts crystalline ZnO's highest peak at 537.6 eV, the median of seven published spectra, which span 1.1 eV. Lines are Gaussians, 1 eV wide at half height, and there are no vibrations or excitations of a second electron. Everything is for 528 to 548 eV. The edge is where the cross-section first reaches 0.25 Mb, the mean energy is weighted by it, and a peak is a maximum that stands out by 3% of the highest. An initial-state shift is the depth of r²SCAN's 1s level with no hole, less the mean in the perfect cell. For that, the levels of the half of the atoms that lie furthest from the defect are aligned with the perfect cell's. The O is the hydroxyl's, or at a vacancy the one within 4 Å whose level the vacancy changes most, up or down. It's compared with the O at the same site of the perfect film. A film's spectrum would be the mean over all its O. The initial-state shifts aren't corrected for the charged defect's periodic images or background. In, Ga and Zn count as bonded to O within 2.65, 2.35 and 2.5 Å, and to H within 2.45, 2.2 and 2.25, and H to O within 1.3. At three sites in r²SCAN with a whole hole, a 3×3×3 mesh in place of the four k-points changed the cross-section by 1% on average, and moved the edge and peaks by at most 0.1 eV, though a faint peak can come or go. No larger cell was tried, and no second code has repeated a spectrum. Six measured peaks of crystalline β-Ga₂O₃, In₂O₃ and Mg(OH)₂ were compared with our nearest ones. On the scale that we had fixed beforehand, from the highest peaks of ZnO and MgO, r²SCAN's with a whole hole were 1.0 eV off on average, or 30% of the peaks' spacing, which misses our bar of 15%. That matched different peaks of MgO, so after seeing the spectra we set the scale here on ZnO alone. On it the miss is 0.5 eV (15%) with a whole hole in either functional, which is no fresh test. Half a hole does as well on the oxides, but gives no separate first peak in the hydroxide. The heights weren't checked, and we found no measured spectrum of a film like these or of a defect."], "members": [{"member": "cell 1, site 110, O 142 (InGaZn)", "note": "Its form leaves a lasting rearrangement of the film.", "r²SCAN, half a hole": 0.09, "LAK, whole hole": 0.07}, {"member": "cell 1, site 125, O 156 (In2GaZn)", "note": "Its form leaves a lasting rearrangement of the film.", "r²SCAN, whole hole": -0.08, "LAK, whole hole": -0.1}, {"note": "Its form lies over another that a wider search found at its site.", "r²SCAN, whole hole": 0.1, "r²SCAN, half a hole": -0.03, "LAK, whole hole": 0.09}, {"note": "Its form leaves a lasting rearrangement of the film.", "r²SCAN, half a hole": -0.26, "LAK, whole hole": -0.22}, {"r²SCAN, whole hole": -0.08, "r²SCAN, half a hole": -0.21, "LAK, whole hole": -0.09}, {"member": "cell 2, site 101, O 133 (InGaZn)", "note": "Its form leaves a lasting rearrangement of the film. Its form lies over another that a wider search found at its site.", "r²SCAN, whole hole": -0.26, "r²SCAN, half a hole": -0.39, "LAK, whole hole": -0.28}, {"r²SCAN, whole hole": 0.0, "r²SCAN, half a hole": 0.06, "LAK, whole hole": -0.05}, {"member": "cell 2, site 117, O 74 (Ga2Zn2)", "note": "Its form leaves a lasting rearrangement of the film.", "r²SCAN, whole hole": -0.11, "r²SCAN, half a hole": -0.2}, {"member": "cell 2, site 87, O 102 (In2Zn2)", "note": "Its form leaves a lasting rearrangement of the film.", "r²SCAN, whole hole": -0.22}, {"member": "cell 2, site 98, O 160 (InGaZn2)", "note": "Its form leaves a lasting rearrangement of the film.", "r²SCAN, whole hole": -0.31}, {"member": "cell 3, site 140, O 133 (Ga3)", "note": "Its form leaves a lasting rearrangement of the film.", "r²SCAN, whole hole": -0.27, "LAK, whole hole": -0.28}, {"member": "cell 3, site 144, O 119 (Ga2)", "r²SCAN, whole hole": -0.49, "r²SCAN, half a hole": -0.57, "LAK, whole hole": -0.54}, {"member": "cell 3, site 156, O 103 (InGaZn)", "note": "Its form leaves a lasting rearrangement of the film.", "r²SCAN, whole hole": -0.55, "r²SCAN, half a hole": -0.64, "LAK, whole hole": -0.54}, {"member": "cell 3, site 79, O 90 (In2Zn2)", "note": "Its form leaves a lasting rearrangement of the film.", "r²SCAN, whole hole": -0.2, "LAK, whole hole": -0.2}, {"member": "cell 4, site 124, O 131 (In2Ga)", "r²SCAN, whole hole": -0.03, "r²SCAN, half a hole": -0.09, "LAK, whole hole": -0.06}, {"note": "Its form leaves a lasting rearrangement of the film.", "r²SCAN, half a hole": 0.0}, {"member": "cell 4, site 93, O 124 (GaZn2)", "note": "Its form leaves a lasting rearrangement of the film.", "r²SCAN, whole hole": 0.04, "r²SCAN, half a hole": 0.04, "LAK, whole hole": -0.04}, {"r²SCAN, whole hole": -0.09, "LAK, whole hole": -0.1}, {"note": "Its form leaves a lasting rearrangement of the film. Its form relaxes to another structure in HSE06."}, {"member": "cell 5, site 151, O 137 (In2Ga2)", "note": "Its form leaves a lasting rearrangement of the film."}, {"r²SCAN, whole hole": -0.32, "LAK, whole hole": -0.3}, {"member": "cell 5, site 98, O 145 (In3Ga)", "r²SCAN, whole hole": -0.04, "LAK, whole hole": -0.06}, {"member": "cell 6, site 143, O 93 (GaZn2)", "note": "Its form leaves a lasting rearrangement of the film.", "r²SCAN, whole hole": 0.1, "r²SCAN, half a hole": 0.07, "LAK, whole hole": 0.06}, {"r²SCAN, whole hole": 0.0, "LAK, whole hole": -0.02}, {"member": "cell 6, site 162, O 150 (In2Ga)", "note": "Its form lies over another that a wider search found at its site.", "r²SCAN, whole hole": -0.36, "r²SCAN, half a hole": -0.48}, {"member": "cell 6, site 94, O 121 (InGaZn)", "r²SCAN, whole hole": -0.06, "r²SCAN, half a hole": -0.07, "LAK, whole hole": -0.11}, {"member": "cell 7, site 102, O 83 (In2Zn2)", "note": "Its form leaves a lasting rearrangement of the film. Its form lies over another that a wider search found at its site.", "r²SCAN, whole hole": -0.01, "r²SCAN, half a hole": 0.0, "LAK, whole hole": -0.02}, {"member": "cell 7, site 102, from a later search, O 83 (In2Zn)", "note": "Its form leaves a lasting rearrangement of the film.", "r²SCAN, half a hole": -0.38, "LAK, whole hole": -0.39}, {"member": "cell 7, site 142, O 136 (GaZn3)", "note": "Its form leaves a lasting rearrangement of the film.", "r²SCAN, half a hole": 0.38}, {"r²SCAN, whole hole": -0.46, "LAK, whole hole": -0.49}, {"member": "cell 7, site 77, O 119 (Zn3)", "note": "Its form leaves a lasting rearrangement of the film. Its form relaxes to another structure in HSE06.", "r²SCAN, whole hole": 0.01, "LAK, whole hole": -0.07}, {"member": "cell 8, site 117, O 123 (In2GaZn)", "r²SCAN, whole hole": -0.4, "r²SCAN, half a hole": -0.38}, {"member": "cell 8, site 141, O 105 (Ga3)", "r²SCAN, half a hole": 0.26, "LAK, whole hole": 0.24}, {"member": "cell 8, site 75, O 108 (GaZn2)", "r²SCAN, whole hole": -0.46, "LAK, whole hole": -0.46}, {"member": "cell 8, site 78, O 116 (In2Zn)", "note": "Its form leaves a lasting rearrangement of the film.", "r²SCAN, whole hole": -0.65, "r²SCAN, half a hole": -0.91, "LAK, whole hole": -0.57}]}]}